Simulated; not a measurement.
{"formula": "Li2RhGe2", "space_group": "R-3m", "property": "relaxed structure and formation energy", "method": {"name": "r²SCAN", "program": "dft", "known_error": "On alloys and other crystals with few anions or none in our tests, it missed measured formation enthalpies by 0.05 eV per atom and volumes by 1.5% on average. Its competing phases and elements may have used any of our builds. Put on one zero, their energies agreed within 0.13 meV per atom in nine of ten, but about one magnetic run in fifty ended in another state."}, "notes": ["A learned potential took the relaxation's first steps, and DFT finished it. No distortion of lower symmetry was looked for, except any that an order of spins or orbitals brings, so the crystal may be unstable against one.", "The hull is built from a list of measured and predicted phases of these elements, in the same method. Most of those were relaxed by a learned potential and then loosely by DFT, which in a few left the potential's cell as it was.", "In our tests the cohesive energies of 22 transition metals missed by 0.4 eV per atom on average, and a compound carries its elements' errors in proportion.", "The states at the Fermi level are averaged over about 0.1 eV.", "The formation energy is relative to bcc Li, fcc Rh and diamond Ge.", "Our list of phases has no other structure of this formula, so none was compared."], "structure": {"cell": {"a": 4.161, "c": 13.652}, "sites": [["Li", "6c", 0, 0, 0.1996], ["Rh", "3a", 0, 0, 0], ["Ge", "6c", 0, 0, 0.4011]], "relaxed_in": "r²SCAN", "before_relaxation": {"source": "a guess, made by putting other elements into another crystal's structure, and relaxing or resizing it with learned potentials", "space_group": "R-3m", "cell": {"a": 4.166, "c": 13.636}, "sites": [["Li", "6c", 0, 0, 0.2007], ["Rh", "3a", 0, 0, 0], ["Ge", "6c", 0, 0, 0.4011]]}}, "values": {"formation_energy_eV_per_atom": -0.489, "energy_above_hull_meV_per_atom": 0, "cohesive_energy_eV_per_atom": 3.76, "band_gap_eV": 0.0, "states_at_fermi_level_per_eV_per_atom": 0.25, "unenhanced_sommerfeld_coefficient_mJ_per_K2_per_mol_of_atoms": 0.59, "density_g_per_cm3": 6.38, "volume_Å3_per_atom": 13.65, "magnetic_order": "none", "dimensions_of_bonding": 3, "is_polar": false, "nearest_neighbours_Å": {"Li–Ge": 2.57, "Li–Li": 2.57, "Rh–Ge": 2.57}, "neighbours": {"Li": "3 Li at 2.57 Å, 7 Ge (3 at 2.57, 1 at 2.75 and 3 at 3.00 Å) and 4 Rh (1 at 2.73 and 3 at 3.02 Å)", "Rh": "6 Ge at 2.57 Å and 8 Li (2 at 2.73 and 6 at 3.02 Å)", "Ge": "7 Li (3 at 2.57, 1 at 2.75 and 3 at 3.00 Å), 3 Rh at 2.57 Å and 4 Ge (1 at 2.70 and 3 at 3.03 Å)"}, "lowest_mixture_of_other_formulas": [{"formula": "LiRhGe", "space_group": "P4/nmm", "share_of_atoms": 0.6, "formation_energy_eV_per_atom": -0.607, "structure_is_from": "OQMD"}, {"formula": "LiGe", "space_group": "I4_1/a", "share_of_atoms": 0.4, "formation_energy_eV_per_atom": -0.302, "structure_is_from": "the Materials Project"}], "energy_above_that_mixture_meV_per_atom": -4}, "notes_on_the_results": {"notes": ["The relaxed crystal is itself among the listed phases, one built by analogy with a form of Li₂RhGa₂.", "No moments survive from a start with parallel spins."]}, "run_times": {"relaxation_and_ground_state": ["The learned potential PET-MAD, first guess at the structure, which DFT may not use (5 atoms): 8 s on 4 vCPUs (AMD EPYC).", "r²SCAN single point, 4 runs (5 atoms): from 4 s (196 k-points, spin-polarised) to 12 s (1,600 k-points) on 4 vCPUs (Intel Xeon), summing to 30 s.", "r²SCAN relaxation (5 atoms, 675 k-points, 5 steps): 12 s on 4 vCPUs (Intel Xeon).", "r²SCAN relaxation (5 atoms, 1,600 k-points, 4 steps): 8 s on 16 vCPUs (Intel Xeon).", "r²SCAN single point with band energies (5 atoms, 675 k-points, bands at 317 k-points): 13 s on 4 vCPUs (Intel Xeon).", "Together these used 6.3 vCPU-minutes."]}}